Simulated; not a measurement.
{"formula": "LuVO4", "space_group": "I4_1/amd", "property": "the gap's shift by zero-point motion and by warming, and its slope", "method": {"name": "the gap with temperature, starting from the crystal as relaxed in r²SCAN", "program": "VASP 6.6.1; our DFT code; the learned potential PET-MAD; the learned potential PET-OMat", "settings": {"functional": "r2SCAN"}, "run_in": "r²SCAN", "in_general": "Second-order perturbation theory (Allen, Heine and Cardona, non-adiabatic) shifts the ground state's band edges by PBEsol's or r²SCAN's harmonic phonons, corrected for long polar waves. Thermal expansion comes from a learned potential, which relaxes the crystal itself, and its effect from the ground state's method. Anharmonicity, spin–orbit coupling and excitons are omitted. PBE's zero-point shifts mostly lie within 25% of measured ones (Miglio and others, 2020), and slopes are usually too gentle. A run that names no functional takes r²SCAN where the tool allows that for the crystal, and otherwise PBEsol. In our tests on 15 crystals, r²SCAN's zero-point shifts were 40% over measured ones at the median. PBEsol's shifts are ABINIT's or Quantum ESPRESSO 7.5's, with our own pseudopotentials. r²SCAN's are VASP's, from displaced supercells. Our scripts join the sums and work out α, the expansion, supercells' force constants and, outside ABINIT, the longest waves."}, "values": {"zero-point_shift_of_the_gap_with_r²SCAN's_phonons_in_meV": null, "shift_of_the_gap_at_300_K_from_the_static_crystal's_with_r²SCAN's_phonons_in_meV": null, "change_of_the_gap_with_temperature_near_300_K_with_r²SCAN's_phonons_in_meV/K": null, "change_of_the_gap_with_temperature_near_300_K_at_a_fixed_lattice_with_r²SCAN's_phonons_in_meV/K": -0.69, "zero-point_shift_of_the_gap_at_a_fixed_lattice_with_r²SCAN's_phonons_in_meV": -463, "shift_of_the_gap_at_300_K_at_a_fixed_lattice_with_r²SCAN's_phonons_in_meV": -585, "band_gap_at_300_K_with_r²SCAN's_phonons_in_eV": null, "Fröhlich_coupling_α_of_the_more_strongly_coupled_carrier_with_r²SCAN's_phonons": 5.6}, "structure": {"origin_choice": 2, "cell": {"a": 7.016, "c": 6.215}, "sites": [["Lu", "4a", 0, 0.75, 0.125], ["V", "4b", 0, 0.25, 0.375], ["O", "16h", 0, 0.0631, 0.1996]], "relaxed_in": "r²SCAN", "starting_structure": "a measured one from the Crystallography Open Database"}, "notes_on_the_results": {"notes": ["The gap with temperature, by the non-adiabatic theory of Allen, Heine and Cardona in VASP, with r²SCAN's electrons and harmonic phonons in the ground state's own cell. Between the ground state's band edges this calculation has a gap of 3.25 eV.", "At a fixed lattice, zero-point motion moves the valence edge (at Γ) by +278 meV and the conduction edge (at Γ) by −184, and so the gap by −463. At 300 K these are +367, −218 and −585 meV.", "For comparison, the long-range field of polar phonons alone would bind a hole by 328 meV (α = 5.6, with ⟨√m⟩² = 4.9 electron masses), and an electron by 166 meV (α = 2.8, with ⟨√m⟩² = 1.3 electron masses). That is Fröhlich's αħω, with ε∞ = 4.1, ε₀ = 12.3 and a mean polar phonon of 59 meV. The Born charges and ε∞ are by perturbation theory in our DFT code, with r²SCAN.", "The phonons' mean energy is 48 meV. The atoms' root mean square displacements along one axis at 0 and 300 K are, in pm: O 6.0 and 9.3; V 3.6 and 6.5; Lu 3.0 and 6.8.", "The crystal distorts, or has imaginary modes at rest or under a slight strain, in the learned potential PET-MAD, which relaxes the structure in place of DFT. The thermal expansion is left out, since in the learned potential PET-OMat, which relaxes the structure in place of DFT, the crystal's phonons, averaged over its pulls and pushes, have an imaginary mode of 36i cm⁻¹. It may be unstable, or turn so under a slight strain, but a potential can also invent such a mode.", "Without the expansion there are no totals. At a fixed lattice, the gap changes by −0.690 meV/K near 300 K.", "The phonons were calculated in one supercell, of 48 atoms and with one wave vector for its electrons, and interpolated to a mesh of 12×12×12, with a correction for longer polar waves. Halving that mesh moves the shifts at 0 and 300 K by 12 and 0 meV, and the slope by 0.06 meV/K. A hole couples so strongly that it may well trap itself, which this theory leaves out. The sum's broadening, of 20 meV, makes the polar phonons' part of the slope a tenth or two too steep. Spin–orbit coupling is left out, which with Lu can change an edge and its shift."]}, "run_times": {"this_calculation": ["Our DFT code, r²SCAN single point (12 atoms, 4×4×4 k-mesh): 17 s on 4 vCPUs (Intel Xeon).", "Our DFT code, r²SCAN DFPT permittivity and Born charges with their ground state (12 atoms, 4×4×4 k-mesh, 4×4×4 k-mesh for the density and further k-points of its own for the field's response): 43 s on 4 vCPUs (Intel Xeon).", "The learned potential PET-MAD, relaxation, and quasi-harmonic phonons in supercells (12-atom unit cell): 1.8 min on 4 vCPUs (AMD EPYC).", "The learned potential PET-OMat, relaxation, and quasi-harmonic phonons in supercells (12-atom unit cell): 84 s on 4 vCPUs (AMD EPYC)."]}}